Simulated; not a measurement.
{"material": "Al₃Sc(111) on LiNbO₃(11−20) (lithium niobate structure)", "family": "metal films on ceramics with which they would react", "design": {"metal": "Al3Sc(111)", "substrate": "LiNbO3(11-20)"}, "interface": "Al₃Sc(111) on LiNbO₃(11−20) (lithium niobate structure)", "metal_structure": "L1₂", "model": "A clean film on a clean face, at 0 K. It is strained to a common cell with at least six of its atoms to a layer, and never to a smaller one or a multiple of that, even where the two lattices match, so it usually meets the face at many different sites. The work of adhesion is the work to part them, or twice the metal's surface energy if that is less. The contact angle follows from it by the Young–Dupré equation.", "method": "r²SCAN+rVV10 with PAW at 450 eV, in the DFT code. The learned potential PET-MAD searched for the face's reconstruction and the film's placing, and DFT relaxed the lowest that it found, with the ceramic's lower half held and the film's outer layers rigid. There is no dipole correction. Each material's crystal and surface energy, and an insulator's band edges, were calculated once beforehand, and aren't among this design's timed runs.", "check_against_measurements": {"summary": "This method failed its check. On 45 pairs that would react, changes in the work of adhesion were 1.3 J/m² from those of liquid drops, mostly read at second hand, where 0.45 was allowed and predicting none gives 0.94. Under half of the large changes had the right sign. The drops' works were divided by 0.78, for temperature. A real drop lies on the products of its reaction, while this film lies on the unreacted crystal. The angle was not scored, and the height and any barrier are unchecked.", "properties": {}}, "known_limit": "The work to part is the strained film's, while the metal's surface energy is the unstrained one. The contact angle, the cap on the work of adhesion and any interface energy therefore mix the two, and may be biased where the strain changes the film's area by over 5%, as it does in this cell. The size of that bias wasn't calculated.", "warnings": ["To fit the cell, the film is strained by over 7% in one direction, far more than a thick film would hold. The work to part is that strained film's, while the metal's surface energy, which sets the contact angle and caps the work of adhesion, is the unstrained one.", "A barrier below about 1 eV may be no barrier at all, since r²SCAN's Fermi level stops near its own conduction edge, which lies up to 0.8 eV below HSE06's.", "There is no Hubbard U, and no spin unless the metal is a magnet, so electrons that pass to the oxide's cations are poorly described.", "The film is perfectly ordered, and none of its elements is let gather at a face. Its contact angle is only formal."], "work_of_adhesion_J_per_m2": 1.51, "work_to_part_J_per_m2": 1.51, "work_to_part_before_sides_relax_J_per_m2": 2.17, "work_to_part_by_PET_MAD_J_per_m2": 1.31, "given_back_as_sides_relax_J_per_m2": {"film": 0.1, "ceramic": 0.56}, "contact_angle_degrees": 90, "metal_surface_energy_J_per_m2": 1.5, "ceramic_surface_energy_mean_of_both_faces_J_per_m2": 1.41, "first_layer_above_highest_ceramic_atom_angstrom": 1.98, "first_layer_to_nearest_ceramic_atom": {"Al–O": {"least_angstrom": 1.8, "mean_angstrom": 2.9, "film_atoms": 9, "film_atoms_near_the_least": 3, "near_means_within_angstrom": 0.35}, "Al–Li": {"least_angstrom": 3.07, "mean_angstrom": 3.45, "film_atoms": 9, "film_atoms_near_the_least": 5, "near_means_within_angstrom": 0.35}, "Al–Nb": {"least_angstrom": 3.11, "mean_angstrom": 3.55, "film_atoms": 9, "film_atoms_near_the_least": 7, "near_means_within_angstrom": 0.35}, "Sc–O": {"least_angstrom": 2.01, "mean_angstrom": 2.04, "film_atoms": 3, "film_atoms_near_the_least": 3, "near_means_within_angstrom": 0.35}, "Sc–Li": {"least_angstrom": 3.25, "mean_angstrom": 3.37, "film_atoms": 3, "film_atoms_near_the_least": 3, "near_means_within_angstrom": 0.35}, "Sc–Nb": {"least_angstrom": 3.36, "mean_angstrom": 3.38, "film_atoms": 3, "film_atoms_near_the_least": 3, "near_means_within_angstrom": 0.35}}, "in_the_top_angstrom_of_a_cell_of_the_bare_face": "3 O, 2 Li and 2 Nb", "area_angstrom2": 81.8, "film_principal_strains": [0.0236, -0.0763], "angle_as_laid_between_film_shortest_in_plane_bond_and_face_shortest_repeat_degrees": 0.0, "k_mesh": [5, 2, 1], "electron_barrier_with_HSE06_edges_eV": 0.64, "ceramic_HSE06_gap_on_its_mesh_eV": 5.07, "barrier_range_over_the_middle_atoms_eV": 0.88, "barrier_definition": "The bulk's HSE06 conduction edge, lined up on the electrostatic potential at the slab's middle atoms, less the slab's r²SCAN+rVV10 Fermi level. The range is the span of those atoms' line-ups. That span is between single sites of a thin, relaxed slab, and isn't the mean's error. In 173 test designs the innermost atoms alone moved the mean by at most about 0.25 eV.", "bulk_HSE06_and_r2SCAN_edges_seconds_on_16_CPUs": 8, "crystals": ["LiNbO₃ is indexed in R3c, with a = 5.114 Å, c = 13.845 Å, as DFT relaxed it. It started from the Crystallography Open Database's entry 2101175, which PET-MAD relaxed first.", "Al₃Sc is indexed in Pm-3m, with a = 4.079 Å, as DFT relaxed it. It started from the Materials Project's entry mp-2121, which PET-MAD relaxed first."], "structure_relaxed_by_PET_MAD": {"cell_angstrom": [[0.515, 5.455, 0.0], [-14.99, 0.0, 0.0], [0.0, 0.0, 29.725]], "elements": ["O", "O", "O", "O", "O", "O", "Li", "Li", "Li", "Li", "Nb", "Nb", "Nb", "Nb", "O", "O", "O", "O", "O", "O", "O", "O", "O", "O", "O", "O", "Li", "Li", "Li", "Li", "Nb", "Nb", "Nb", "Nb", "O", "O", "O", "O", "O", "O", "O", "O", "O", "O", "O", "O", "Li", "Li", "Li", "Li", "Nb", "Nb", "Nb", "Nb", "O", "O", "O", "O", "O", "O", "O", "O", "O", "O", "O", "O", "Li", "Li", "Li", "Li", "Nb", "Nb", "Nb", "Nb", "O", "O", "O", "O", "O", "O", "Al", "Al", "Al", "Al", "Al", "Al", "Al", "Al", "Al", "Sc", "Sc", "Sc", "Al", "Al", "Al", "Al", "Al", "Al", "Al", "Al", "Al", "Sc", "Sc", "Sc", "Al", "Al", "Al", "Al", "Al", "Al", "Al", "Al", "Al", "Sc", "Sc", "Sc", "Al", "Al", "Al", "Al", "Al", "Al", "Al", "Al", "Al", "Sc", "Sc", "Sc"], "positions_angstrom": [[-4.633, 1.416, 5.5], [-12.128, 1.416, 5.5], [-1.121, 5.094, 5.59], [-8.616, 5.094, 5.59], [-6.816, 3.083, 5.725], [-14.311, 3.083, 5.725], [-7.357, 0.466, 6.167], [-14.852, 0.466, 6.167], [-3.502, 0.106, 6.216], [-10.997, 0.106, 6.216], [-1.088, 3.549, 6.498], [-8.583, 3.549, 6.498], [-5.017, 2.871, 6.416], [-12.512, 2.871, 6.416], [-3.074, 3.46, 6.51], [-10.569, 3.46, 6.51], [-5.31, 4.953, 7.259], [-12.805, 4.953, 7.259], [-0.881, 1.581, 7.388], [-8.376, 1.581, 7.388], [-0.586, 4.25, 8.132], [-8.082, 4.25, 8.132], [-5.418, 2.232, 8.112], [-12.914, 2.232, 8.112], [-3.365, 0.577, 8.302], [-10.86, 0.577, 8.302], [-3.597, 2.664, 9.195], [-11.092, 2.664, 9.195], [-7.146, 2.773, 9.07], [-14.641, 2.773, 9.07], [-5.379, 0.254, 8.887], [-12.874, 0.254, 8.887], [-1.577, 0.672, 8.903], [-9.072, 0.672, 8.903], [-7.087, 0.601, 9.646], [-14.582, 0.601, 9.646], [-1.732, 2.273, 9.888], [-9.227, 2.273, 9.888], [-4.318, 4.294, 9.973], [-11.813, 4.294, 9.973], [-4.58, 1.562, 10.586], [-12.083, 1.571, 10.597], [-1.444, 5.019, 10.666], [-8.947, 5.03, 10.681], [-6.841, 3.302, 10.929], [-14.326, 3.283, 10.942], [-7.503, 0.152, 11.456], [-15.08, 0.176, 11.484], [-3.232, 5.428, 11.385], [-10.726, 5.46, 11.428], [-1.319, 3.331, 11.587], [-8.8, 3.373, 11.585], [-5.075, 3.049, 11.557], [-12.564, 3.071, 11.548], [-3.12, 3.402, 12.199], [-10.602, 3.392, 12.197], [-5.324, 5.048, 12.379], [-12.834, 5.062, 12.383], [-0.846, 1.659, 12.609], [-8.3, 1.608, 12.572], [-0.634, 4.4, 13.186], [-8.116, 4.324, 13.224], [-5.465, 2.315, 13.264], [-12.922, 2.37, 13.326], [-3.419, 0.645, 13.642], [-10.896, 0.602, 13.453], [-3.456, 2.895, 14.073], [-10.987, 3.006, 14.093], [-7.225, 2.822, 14.11], [-14.866, 2.858, 14.125], [-5.346, 0.334, 13.97], [-12.858, 0.423, 13.928], [-1.573, 0.599, 14.138], [-9.097, 0.653, 14.017], [-7.037, 0.791, 14.885], [-14.552, 0.712, 14.838], [-1.766, 2.426, 14.938], [-9.39, 2.309, 14.944], [-4.459, 4.282, 14.987], [-11.827, 4.463, 15.068], [-9.087, 5.05, 17.084], [-18.923, 6.872, 17.187], [-14.276, 3.232, 17.262], [-6.571, 6.06, 16.748], [-16.911, 2.43, 16.729], [-11.744, 4.222, 16.871], [-6.941, 3.376, 17.268], [-16.716, 5.158, 17.055], [-11.597, 7.014, 17.222], [-9.473, 2.319, 16.948], [-19.306, 4.175, 17.018], [-14.124, 5.968, 16.935], [-11.074, 2.696, 19.465], [-5.906, 4.506, 19.49], [-15.748, 6.338, 19.401], [-8.504, 3.59, 19.463], [-18.313, 5.416, 19.448], [-13.672, 1.776, 19.476], [-8.217, 6.306, 19.425], [-18.571, 2.692, 19.472], [-13.398, 4.515, 19.465], [-10.807, 5.421, 19.5], [-6.163, 1.775, 19.517], [-16.002, 3.612, 19.504], [-7.776, 2.119, 21.869], [-17.598, 3.937, 21.869], [-12.43, 5.755, 21.869], [-9.846, 6.664, 21.869], [-20.182, 3.028, 21.869], [-15.014, 4.846, 21.869], [-10.103, 3.937, 21.869], [-19.925, 5.755, 21.869], [-15.271, 2.119, 21.869], [-7.519, 4.846, 21.869], [-17.34, 6.664, 21.869], [-12.687, 3.028, 21.869], [-9.156, 5.149, 24.224], [-18.977, 6.968, 24.224], [-14.324, 3.331, 24.224], [-6.572, 6.058, 24.224], [-16.908, 2.422, 24.224], [-11.74, 4.24, 24.224], [-6.829, 3.331, 24.224], [-16.651, 5.149, 24.224], [-11.482, 6.968, 24.224], [-9.413, 2.422, 24.224], [-19.235, 4.24, 24.224], [-14.067, 6.058, 24.224]]}, "structure_relaxed_by_DFT": {"cell_angstrom": [[0.515, 5.455, 0.0], [-14.99, 0.0, 0.0], [0.0, 0.0, 29.725]], "elements": ["O", "O", "O", "O", "O", "O", "Li", "Li", "Li", "Li", "Nb", "Nb", "Nb", "Nb", "O", "O", "O", "O", "O", "O", "O", "O", "O", "O", "O", "O", "Li", "Li", "Li", "Li", "Nb", "Nb", "Nb", "Nb", "O", "O", "O", "O", "O", "O", "O", "O", "O", "O", "O", "O", "Li", "Li", "Li", "Li", "Nb", "Nb", "Nb", "Nb", "O", "O", "O", "O", "O", "O", "O", "O", "O", "O", "O", "O", "Li", "Li", "Li", "Li", "Nb", "Nb", "Nb", "Nb", "O", "O", "O", "O", "O", "O", "Al", "Al", "Al", "Al", "Al", "Al", "Al", "Al", "Al", "Sc", "Sc", "Sc", "Al", "Al", "Al", "Al", "Al", "Al", "Al", "Al", "Al", "Sc", "Sc", "Sc", "Al", "Al", "Al", "Al", "Al", "Al", "Al", "Al", "Al", "Sc", "Sc", "Sc", "Al", "Al", "Al", "Al", "Al", "Al", "Al", "Al", "Al", "Sc", "Sc", "Sc"], "positions_angstrom": [[-4.633, 1.416, 5.5], [-12.128, 1.416, 5.5], [-1.121, 5.094, 5.59], [-8.616, 5.094, 5.59], [-6.816, 3.083, 5.725], [-14.311, 3.083, 5.725], [-7.357, 0.466, 6.167], [-14.852, 0.466, 6.167], [-3.502, 0.106, 6.216], [-10.997, 0.106, 6.216], [-1.088, 3.549, 6.498], [-8.583, 3.549, 6.498], [-5.017, 2.871, 6.416], [-12.512, 2.871, 6.416], [-3.074, 3.46, 6.51], [-10.569, 3.46, 6.51], [-5.31, 4.953, 7.259], [-12.805, 4.953, 7.259], [-0.881, 1.581, 7.388], [-8.376, 1.581, 7.388], [-0.586, 4.25, 8.132], [-8.082, 4.25, 8.132], [-5.418, 2.232, 8.112], [-12.914, 2.232, 8.112], [-3.365, 0.577, 8.302], [-10.86, 0.577, 8.302], [-3.597, 2.664, 9.195], [-11.092, 2.664, 9.195], [-7.146, 2.773, 9.07], [-14.641, 2.773, 9.07], [-5.379, 0.254, 8.887], [-12.874, 0.254, 8.887], [-1.577, 0.672, 8.903], [-9.072, 0.672, 8.903], [-7.087, 0.601, 9.646], [-14.582, 0.601, 9.646], [-1.732, 2.273, 9.888], [-9.227, 2.273, 9.888], [-4.318, 4.294, 9.973], [-11.813, 4.294, 9.973], [-4.593, 1.569, 10.562], [-12.09, 1.574, 10.567], [-1.442, 5.02, 10.633], [-8.944, 5.027, 10.64], [-6.839, 3.307, 10.897], [-14.327, 3.293, 10.918], [-7.51, 0.141, 11.469], [-15.055, 0.153, 11.49], [-3.221, 5.468, 11.417], [-10.722, 5.479, 11.434], [-1.32, 3.325, 11.599], [-8.797, 3.36, 11.598], [-5.093, 3.056, 11.566], [-12.578, 3.067, 11.56], [-3.122, 3.387, 12.187], [-10.605, 3.39, 12.181], [-5.318, 5.039, 12.363], [-12.799, 5.055, 12.375], [-0.851, 1.636, 12.572], [-8.299, 1.613, 12.542], [-0.625, 4.364, 13.165], [-8.109, 4.343, 13.175], [-5.481, 2.316, 13.25], [-12.947, 2.345, 13.281], [-3.424, 0.614, 13.575], [-10.893, 0.641, 13.489], [-3.478, 2.845, 14.07], [-10.985, 2.9, 14.064], [-7.27, 2.854, 14.166], [-14.837, 2.826, 14.127], [-5.326, 0.326, 13.969], [-12.838, 0.385, 13.964], [-1.564, 0.588, 14.113], [-9.074, 0.66, 14.03], [-7.06, 0.756, 14.855], [-14.561, 0.707, 14.788], [-1.776, 2.373, 14.914], [-9.317, 2.351, 14.887], [-4.465, 4.25, 14.94], [-11.841, 4.348, 14.984], [-9.091, 5.101, 17.042], [-18.907, 6.889, 17.101], [-14.273, 3.282, 17.191], [-6.552, 6.1, 16.708], [-16.929, 2.485, 16.702], [-11.75, 4.241, 16.79], [-6.948, 3.425, 17.203], [-16.722, 5.188, 17.02], [-11.585, 7.024, 17.088], [-9.461, 2.378, 16.886], [-19.307, 4.193, 16.959], [-14.122, 6.024, 16.885], [-11.093, 2.704, 19.386], [-5.925, 4.518, 19.437], [-15.758, 6.346, 19.346], [-8.518, 3.608, 19.403], [-18.329, 5.431, 19.382], [-13.674, 1.791, 19.394], [-8.238, 6.322, 19.37], [-18.59, 2.701, 19.406], [-13.421, 4.531, 19.41], [-10.823, 5.429, 19.393], [-6.178, 1.79, 19.405], [-16.016, 3.619, 19.402], [-7.796, 2.126, 21.792], [-17.617, 3.944, 21.792], [-12.449, 5.763, 21.792], [-9.865, 6.672, 21.792], [-20.201, 3.035, 21.792], [-15.033, 4.854, 21.792], [-10.122, 3.944, 21.792], [-19.944, 5.763, 21.792], [-15.29, 2.126, 21.792], [-7.538, 4.854, 21.792], [-17.36, 6.672, 21.792], [-12.706, 3.035, 21.792], [-9.175, 5.157, 24.147], [-18.996, 6.975, 24.147], [-14.343, 3.338, 24.147], [-6.591, 6.066, 24.147], [-16.928, 2.429, 24.147], [-11.759, 4.248, 24.147], [-6.848, 3.338, 24.147], [-16.67, 5.157, 24.147], [-11.502, 6.975, 24.147], [-9.432, 2.429, 24.147], [-19.254, 4.248, 24.147], [-14.086, 6.066, 24.147]]}, "notes_on_the_results": {"warnings": ["By PET-MAD's energies of known phases, these two would react, by 0.51 eV an atom. This is their contact before any new phase has grown."]}, "run_times": ["search of a film's placings with PET-MAD (128 atoms): 217 s on 16 vCPUs (AMD EPYC).", "r²SCAN+rVV10 relaxation of a slab, 5 runs (48 to 128 atoms): 34 to 592 s each on 16 vCPUs (Intel Xeon).", "r²SCAN+rVV10 levels of a slab (128 atoms): 62 s on 16 vCPUs (AMD EPYC)."]}